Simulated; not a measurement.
{"formula": "CuI", "space_group": "P6_3mc", "property": "surface energy and band edges", "of": {"face": "(2 1 -3 0)", "termination": "CuI, with CuI at 0.92 Å beneath it as cut"}, "method": {"name": "r²SCAN+rVV10 on a slab, with HSE06 for the band edges that are marked so", "program": "dft", "known_error": "In our tests on ten faces, ionisation energies were on average 0.4 eV off in HSE06 and 0.8 in r²SCAN, and up to 1.1 and 1.7 too low (MgO), and seven faces' affinities 0.3 and 0.4 eV off on average, and up to 0.9 and 1.2; the surface energy is untested."}, "notes": ["The cut breaks 10.3 Cu–I (2.59 Å) bonds per nm², for the two new faces together.", "The slab is bare and stoichiometric. A learned potential (PET-OMat) chose its cut and starting positions, from which r²SCAN+rVV10 relaxed it, with its middle held. A reconstruction may have been missed.", "The remaining notes are on the crystal's structure and ground state.", "r²SCAN binds monovalent Cu in halides too weakly against divalent Cu and the metal, by 0.3 to 0.5 eV for each Cu atom in our tests against measurement. So it makes the real CuCl, CuBr and CuI unstable, and halides with less Cu too stable.", "r²SCAN+rVV10 puts Cu's and Ag's filled d levels too high, so such a compound's gap is typically 1 to 2 eV too narrow, and can close.", "With spin–orbit coupling a gap in r²SCAN+rVV10 is usually too narrow, so it needn't be nearer the real one than the gap without."], "caution": "Some of these results are doubtful; see the notes after them.", "structure": {"cell": {"a": 4.212, "c": 6.958}, "sites": [["Cu", "2b", "1/3", "2/3", 0], ["I", "2b", "1/3", "2/3", 0.3711]], "relaxed_in": "r²SCAN+rVV10", "starting_structure": "a calculated one from the Materials Project", "slab": {"atoms": 48, "thickness_A": 16.5, "surface_cell": {"a": 6.96, "b": 11.14, "gamma": 90.0}}}, "values": {"surface_energy_J_per_m2": 0.34, "ionisation_energy_eV": 5.01, "electron_affinity_eV": 3.29, "ionisation_energy_hse06_eV": 5.77, "electron_affinity_hse06_eV": 3.01, "gap_at_face_eV": 1.73, "tensile_surface_stress_averaged_over_directions_N_per_m": 0.1, "outer_atoms_move_out_from_slab_middle_A": {"Cu": -1.06, "I": 0.38}}, "measured": ["Measured on CuI (F-43m): electron affinity 3 eV.", "Measured on CuI (F-43m): electron affinity 2.1 eV.", "Measured on CuI (F-43m): ionisation energy 6 eV (photoemission threshold).", "Measured on CuI (F-43m): ionisation energy 5.2 eV."], "ground_state": {"method": "r²SCAN+rVV10", "program": "dft", "energy_above_hull_meV_per_atom": 28, "magnetic_order": "none"}, "notes_on_the_results": {"notes": ["Relaxing forms new Cu–Cu bonds of 2.54 Å.", "It moves Cu atoms by up to 1.5 Å, so the values are of a face that has rearranged, and may no longer end as it was cut.", "The values leave out spin–orbit coupling, which takes the crystal's gap from 1.73 to 1.57 eV, and can move both band edges.", "Another cut of this face, which the learned potential puts about as low or lower, wasn't calculated to the end or failed a check.", "The remaining notes are on the crystal's structure and ground state.", "Another structure of this formula, one from the Materials Project in space group P3m1, lies 14 meV per atom below the crystal."]}, "run_times": {"this_property": ["The learned potential PET-OMat, first guess at the structure, which DFT may not use (4 atoms): 15 s on 4 vCPUs (AMD EPYC).", "The learned potential PET-OMat, screening and relaxations of candidate slabs, 4 runs (at most 128 atoms): from 24 s (1 face) to 3.5 min (12 faces) on 16 vCPUs (AMD EPYC), summing to 6.8 min.", "r²SCAN+rVV10 relaxation in a fixed cell, 7 runs (cell with vacuum): from 14 s (16 atoms, 12 k-points, 5 steps) to 57 s (48 atoms, 6 k-points, 6 steps) on 16 vCPUs (AMD EPYC), summing to 3.7 min.", "r²SCAN+rVV10 single point, 12 runs: from 8 s (4 atoms, 108 k-points) to 1.8 min (4 atoms, 1,911 k-points) on 4 vCPUs (AMD EPYC), summing to 6.1 min.", "r²SCAN+rVV10 single point, 9 runs: from 19 s (40 atoms, 9 k-points, cell with vacuum) to 3.9 min (56 atoms, 52 k-points, cell with vacuum) on 16 vCPUs (AMD EPYC), summing to 9.9 min.", "r²SCAN+rVV10 single point with band energies, 3 runs (cell with vacuum): from 45 s (24 atoms, 15 k-points, bands at 26 k-points) to 93 s (48 atoms, 6 k-points, bands at 14 k-points) on 16 vCPUs (AMD EPYC), summing to 3.2 min.", "r²SCAN+rVV10 single point with band energies, 2 runs (4 atoms, bands at 1 k-point): 4 s (75 k-points) and 6 s (144 k-points) on 4 vCPUs (AMD EPYC).", "HSE06 single point (4 atoms, 144 k-points): 13 s on 16 vCPUs (AMD EPYC).", "HSE06 single point, 3 runs (cell with vacuum): from 28 s (16 atoms, 6 k-points) to 91 s (32 atoms, 4 k-points) on 16 vCPUs (AMD EPYC), summing to 2.8 min.", "Together these used 7.5 vCPU-hours.", "These runs were for 6 cuts of its faces together."]}}